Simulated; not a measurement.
{"formula": "Sc2Ni21B6", "space_group": "Fm-3m", "property": "optical response and colour of a metal", "method": {"name": "r²SCAN", "program": "dft", "known_error": "In our tests on 21 metals, its reflectance near 633 nm missed the measured one by 4 percentage points in the median, but by 19 to 28 in copper, TiN and AuAl₂, and in an earlier test by 38 in VN."}, "notes": ["The spectrum is that of independent particles, without local fields or spin–orbit coupling. The free electrons' damping isn't calculated, but taken as 0.1 eV. The transitions between bands are smeared by 0.1 eV, and their lifetimes, which would smooth peaks and dips, are left out.", "A reflectance is a flat surface's at normal incidence, and the colour is that of its mirror reflection in daylight. They and ε are means over polarisations. The film is free-standing and has that mean ε, and the sunlight is AM1.5G. The sphere is far smaller than the wavelength, and a value for a range is a mean over photon energy.", "These are the figures of the magnetic order that is given, and can change much with that order. The plasma energy and colour can be far off if the moments are false.", "The lowest plasmon is taken as the first energy at which ε₁ rises through zero with an ε₂ under 2, or under 5 if that zero is sharp. The strongest peak of energy loss can lie far higher. Over 8 eV ε₁ often grazes zero, so the plasmon can be many eV wide, and another zero could have counted. Its energy hasn't been tested against measurement."], "caution": "The crystal's structure or ground state is in some doubt; see the notes after the results.", "values": {"unscreened_plasma_energy_of_free_electrons_eV": 2.9, "lowest_plasmon_eV": 9.71, "interband_onset_eV": null, "reflectance_percent": {"450 nm": 49, "550 nm": 53, "633 nm": 56, "650 nm": 56}, "permittivity_at_633_nm": {"ε1": -3.0, "ε2": 18}, "interband_ε2": {"0.5 eV": 94, "0.75 eV": 80, "1 eV": 55, "1.25 eV": 29, "1.5 eV": 24, "2 eV": 18, "3 eV": 13, "5 eV": 7.9}, "plasmonic_quality_−ε1/ε2_at_633_nm": 0.16, "colour_CIELAB": {"L*": 78, "a*": 1, "b*": 4, "C*": 4}, "sunlight_absorbed_by_an_opaque_piece_percent": 39, "daylight_through_a_10_nm_film_percent": 26, "absorption_of_a_small_sphere_in_water_um2_per_um3": {"400 to 700 nm": 17, "700 to 1350 nm": 4.9}, "mean_interband_ε2_from_800_to_2500_nm": 54}, "structure": {"cell": {"a": 10.463}, "sites": [["Sc", "8c", 0.25, 0.25, 0.25], ["Ni", "4a", 0, 0, 0], ["Ni", "32f", 0.3854, 0.3854, 0.3854], ["Ni", "48h", 0, 0.1691, 0.1691], ["B", "24e", 0.2708, 0, 0]], "relaxed_in": "r²SCAN", "starting_structure": "a measured one from the Crystallography Open Database"}, "ground_state": {"method": "r²SCAN", "program": "dft", "energy_above_hull_meV_per_atom": 0, "magnetic_order": "ferromagnetic"}, "notes_on_the_results": {"notes": ["The mean ε₁ first rises through zero at 0.52 eV, but with an ε₂ of 98 that is too damped to count as a plasmon. The lowest zero that is sharp, or has little loss, is the plasmon at 9.71 eV.", "Up to 8 eV, the mean ε₂ of the transitions between bands has a local peak of 9.0 at 6.6 eV. It is already over 1 at 0.3 eV, the lowest energy that is looked at, so no onset is given. A clear window, in which it stays under 1 just above the plasmon, is looked for only where the plasmon lies under 5 eV.", "The absorption of a small sphere of it in water has no strong, clear peak between 0.5 and 5 eV, but rises to 60 μm² per μm³ by 5 eV. The sphere's plasmon needs ε₁ near −3.5 and a small ε₂.", "The remaining notes are on the crystal's structure and ground state.", "DFT often gives a metal weak moments that the real one lacks, so this one's may not be real."]}, "run_times": {"this_property": ["r²SCAN single point with independent-particle optics (29 atoms, 8×8×8 k-mesh, 212 empty bands, spin-polarised): 66 min on 16 vCPUs (AMD EPYC)."]}}